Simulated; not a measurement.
{"formula": "Ag6In2Al", "space_group": "C2/c", "property": "Bader charges", "method": {"name": "r²SCAN, with Bader's analysis of the density", "program": "our DFT code", "known_error": "In our tests on over 100 crystals, our DFT code's and VASP's mean charges of an element differed by 0.01 e in the median, and by about 0.3 e at most, in perchlorates, where our DFT code's match a calculation with all the electrons."}, "notes": ["Sites are numbered by element in the order of the structure's list, and are given only where an element's atoms differ by 0.05 e or more.", "A Bader charge is not an oxidation state: in a salt it's usually smaller, and in an alloy it also counts how the atoms share the space.", "Our own script averages the atoms' charges, and gives any maximum of the density on a bond between two like atoms of a non-metal or metalloid to those atoms.", "Electrons between the atoms, as in an electride, count as an atom's unless the density has a maximum there."], "values": {"mean_charges_e": {"Ag": -0.31, "In": 0.37, "Al": 1.12}, "charges_of_unlike_sites_e": {"Ag1": -0.28, "Ag2": -0.37, "Ag3": -0.28}, "mean_basin_volumes_Å3": {"Ag": 19.3, "In": 19.4, "Al": 11.4}}, "structure": {"cell": {"a": 13.063, "b": 9.936, "c": 5.15, "beta": 97.37}, "sites": [["Ag", "8f", 0.0548, 0.1443, 0.0201], ["Ag", "8f", 0.1075, 0.3821, 0.3236], ["Ag", "8f", 0.2107, 0.3648, 0.8655], ["In", "8f", 0.1668, 0.1153, 0.5698], ["Al", "4e", 0, 0.619, 0.25]], "relaxed_in": "r²SCAN", "starting_structure": "a calculated one from the Alexandria database"}, "ground_state": {"method": "r²SCAN", "program": "our DFT code", "energy_above_hull_meV_per_atom": 66, "magnetic_order": "none"}, "run_times": {"this_property": ["Our DFT code, r²SCAN single point with Bader charges (18 atoms, 288 k-points): 34 s on 16 vCPUs (Intel Xeon)."]}}